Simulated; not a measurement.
{"material": "amorphous HfSiO₄", "defect": "Ba in place of Hf", "method": "These results are calculated by density functional theory, in the hybrid HSE06 unless a key names another functional. The film is modelled by 6 periodic cells, with no surface, which were chosen from 8 for a low energy, a wide gap and few dangling bonds. First the learned potential PET-MAD-S 1.6 quenched them from the melt at about 70 K/ps, with springs to keep hot anions from pairing. r²SCAN then aged each by keeping whichever of over 100 local disturbances lowered it, and r²SCAN+rVV10 relaxed it to zero stress. Plain r²SCAN then relaxed its atoms once more. Each site is a random Hf atom of a cell. The film only relaxes about the defect, and isn't melted or annealed with it, so an impurity that was there during growth may be bonded otherwise. Our plane-wave PAW DFT code relaxed each charge at fixed volume and spin, first in r²SCAN (500 eV) from distorted starts and from the neighbouring charges' structures, and then in HSE06 (450 eV) from the best of those, at Γ. Spin–orbit coupling and zero-point motion are left out. Charged cells have Kumagai and Oba's correction, and vertical levels that of Gake et al., both in our own code, with the film's dielectric constants from perturbation theory in r²SCAN, at Γ in one to three of its cells.", "known_error": "In our tests, mostly on vacancies, H and main-group guests in oxides and nitrides, a site's thermodynamic level in HSE06 moved by 0.05 eV in VASP at the same structures (root mean square), by 0.2 in a cell four times as large, and by 0.2 with 60% more starts, which moved a mean of six sites by 0.1. Most hardly moved, and a few by 1 eV or more. Those starts moved HSE06's vertical levels by 0.4 eV, and formation energies in both HSE06 and r²SCAN by 0.2, apart from two sites in Si₃N₄. Where we compared them, HSE06's gaps of such cells lay from about 1.5 eV under measured ones (SiO₂ and AlN) to about 1 over (Nb₂O₅), so whether a level near an edge is in a real film's gap isn't settled.", "check_against_measurements": "In HSE06, eleven vertical levels in amorphous oxides were 0.9 eV from measured absorption, photoemission and detrapping energies (root mean square), which misses our bar of 0.6, though an absorption also has the attraction that these leave out. The error in a change was 1.2 eV, against 2.1 for predicting none. HSE06's thermodynamic levels in two silicate glasses failed against redox potentials in melts: under 80% of pairs were in order, and changes were worse than predicting none. A melt compensates each charge and these cells don't, and the errors follow the defect's charge, by about 1 eV for each unit.", "definitions": "A level is the Fermi level at which two relaxed charges are equal in energy, whatever barrier lies between them. A vertical level keeps the atoms of its first charge, and has no attraction between electron and hole. Each method's edges are its own highest filled and lowest empty levels of the same cell with nothing added. They can be tail states, and they and the film's own traps can lie on the miscoordinated atoms that a fast quench leaves. U is the level at which a charge gains an electron less that at which it loses one. It is given only at sites where every carrier is on or beside the defect, and the spin on the Ba changes in both steps with no bond between anions made or broken, so its mean needn't be the difference of the mean levels. A carrier counts as spread if under about half of it lies in a sphere of 15 atoms' volume. So small a cell can't hold a shallow, hydrogen-like state. A state with no unpaired electron is spin-restricted. Each method has its own state of each charge, which is the lowest that it found, except that one with a spread carrier has to be 0.7 eV lower to count, and one with a carrier trapped elsewhere 0.5 eV. Charges that weren't tried can be lower, as the film itself can trap further carriers. A bond is any contact within 0.45 Å of the covalent radii's sum that no third atom bridges at over 80°. Formation energies have the Fermi level at the method's own valence edge, and exchange atoms with bcc Ba and hcp Hf. They leave out what the glass itself gained, where undoing the defect shows a gain. If the Ba held all the change, its formal valence would be the charge plus 4. An atom's spin or share is that in its Voronoi cell.", "charges_tried": ["0", "−1", "−2"], "site": "2 of 6", "place_angstrom": [3.73, 6.86, 9.02], "bonds_of_the_Hf_that_was_there_in_r2scan": "O at 1.92, O at 2.15, O at 2.16, O at 2.25, O at 2.27, O at 2.32, O at 2.43, O at 2.53 Å", "the_host_cells_atoms_by_number_of_bonds_in_r2scan": {"Hf": {"5": 3, "6": 8, "7": 5, "8": 2}, "O": {"2": 35, "3": 32, "4": 5}, "Si": {"4": 18}}, "structure_before_relaxing_made_from_the_r2scan_host": {"lattice_angstrom": [[11.216, -0.168, -0.146], [-0.168, 11.274, -0.493], [-0.139, -0.49, 11.715]], "positions_angstrom": {"Hf1": [1.93, 1.25, 8.39], "Hf2": [2.91, 9.06, 1.54], "Hf3": [10.09, 8.39, 4.92], "Hf4": [0.16, 4.84, 1.02], "Hf5": [9.53, 5.81, 10.0], "Hf6": [2.87, 10.13, 9.76], "Hf7": [6.29, 4.38, 2.33], "Hf8": [10.75, 9.46, 1.72], "Hf9": [5.75, 0.67, 1.84], "Hf10": [1.45, 8.65, 7.02], "Hf11": [9.83, 2.53, 3.53], "Hf12": [9.43, 9.12, 8.58], "Hf13": [6.83, 5.53, 8.17], "Hf14": [1.08, 7.36, 10.75], "Hf15": [6.08, 7.21, 0.32], "Hf16": [0.97, 0.13, 5.03], "Hf17": [6.47, 8.53, 9.3], "O18": [9.74, 5.62, 2.14], "O19": [7.27, 0.01, 6.18], "O20": [1.06, 9.47, 5.3], "O21": [1.35, 10.7, 2.19], "O22": [5.61, 6.73, 10.04], "O23": [9.31, 8.12, 2.23], "O24": [11.22, 6.27, -0.28], "O25": [7.49, 9.39, 7.6], "O26": [4.58, 8.04, 1.12], "O27": [2.6, 1.83, 1.89], "O28": [9.45, 2.21, 8.17], "O29": [4.78, 4.81, 3.42], "O30": [7.71, 4.03, 3.76], "O31": [6.89, 4.81, 6.34], "O32": [3.09, 2.79, 7.92], "O33": [0.94, 1.02, 6.74], "O34": [7.64, 3.45, 0.33], "O35": [2.51, 5.75, 4.5], "O36": [10.19, -0.3, 8.95], "O37": [7.93, 9.89, 9.94], "O38": [8.47, 1.25, 4.09], "O39": [7.17, 4.47, 9.86], "O40": [9.7, 3.88, 11.03], "O41": [3.83, 0.64, 9.33], "O42": [7.16, 6.43, 2.04], "O43": [5.62, 9.14, 5.75], "O44": [0.48, 1.97, 9.48], "O45": [6.55, 2.37, 5.43], "O46": [9.89, 2.95, 1.48], "O47": [4.76, 4.96, 8.35], "O48": [11.25, 4.01, 7.08], "O49": [0.69, 6.78, 6.68], "O50": [2.0, 0.77, -0.49], "O51": [8.05, 7.11, 8.97], "O52": [5.71, 2.35, 10.27], "O53": [11.26, 1.35, 3.76], "O54": [1.95, -0.84, 8.53], "O55": [7.51, 0.28, 1.08], "O56": [3.42, 7.96, 6.87], "O57": [9.55, 10.2, 0.39], "O58": [0.28, 7.05, 3.86], "O59": [8.51, 6.8, -0.02], "O60": [8.97, 4.82, 8.13], "O61": [2.76, 0.8, 4.42], "O62": [4.92, 6.66, 5.15], "O63": [4.0, 4.26, 5.93], "O64": [10.4, 7.92, 9.88], "O65": [4.52, 8.95, 9.31], "O66": [2.79, 6.28, 10.58], "O67": [2.41, 8.95, 11.32], "O68": [0.91, 8.43, 1.08], "O69": [9.02, 3.35, 5.86], "O70": [3.8, 10.9, 1.83], "O71": [0.2, 5.91, 9.16], "O72": [5.77, 7.29, 7.58], "O73": [6.1, 0.27, 3.76], "O74": [1.98, 8.13, 9.0], "O75": [10.45, 9.96, 3.64], "O76": [1.57, 5.7, 2.08], "O77": [9.32, 1.36, 10.7], "O78": [4.89, 0.57, -0.14], "O79": [2.42, 5.34, 7.86], "O80": [9.3, 6.49, 4.73], "O81": [10.82, 4.25, 3.93], "O82": [3.54, 2.85, -0.38], "O83": [6.97, 9.04, -0.13], "O84": [8.25, 8.99, 5.14], "O85": [5.72, 2.57, 1.97], "O86": [-0.79, 8.85, 7.06], "O87": [5.74, 5.06, 0.31], "O88": [2.63, 7.98, 3.17], "O89": [1.11, 3.29, 0.37], "Si90": [7.08, 0.92, 4.85], "Si91": [2.23, 2.15, 0.32], "Si92": [10.29, 5.73, 3.76], "Si93": [9.19, 3.06, 0.0], "Si94": [7.47, 3.69, 5.36], "Si95": [4.91, 7.8, 6.26], "Si96": [8.21, -0.95, 0.35], "Si97": [8.7, 6.79, 1.59], "Si98": [3.6, 4.21, 7.48], "Si99": [6.42, 3.61, 10.97], "Si100": [4.05, 5.35, 4.75], "Si101": [7.13, 9.71, 6.02], "Si102": [10.17, 1.27, 9.29], "Si103": [1.81, 6.64, 3.36], "Si104": [4.61, 1.87, -1.09], "Si105": [2.7, 0.56, 2.85], "Si106": [0.77, 5.55, 7.69], "Si107": [9.69, 3.58, 7.34], "Ba108": [3.73, 6.86, 9.02]}}, "gap_in_hse06_ev": 6.01, "gap_in_r2scan_ev": 4.84, "levels": [{"charges": "0/−1", "above_valence_edge_in_hse06_ev": 2.03, "below_conduction_edge_in_hse06_ev": 3.98, "above_valence_edge_in_r2scan_ev": 1.04, "notes_on_hse06": ["Here the spin changes on the atoms beside the Ba, and hardly on the Ba itself."]}, {"charges": "−1/−2", "above_valence_edge_in_hse06_ev": 1.1, "below_conduction_edge_in_hse06_ev": 4.91, "above_valence_edge_in_r2scan_ev": 0.39, "notes_on_hse06": ["Here the spin changes on the atoms beside the Ba, and hardly on the Ba itself."]}, {"charges": "0/−2", "above_valence_edge_in_hse06_ev": 1.57, "below_conduction_edge_in_hse06_ev": 4.44, "above_valence_edge_in_r2scan_ev": 0.71}], "vertical_levels": [{"from_charge": "−1", "to_charge": "−2", "above_valence_edge_in_hse06_ev": 3.85, "below_conduction_edge_in_hse06_ev": 2.16}], "states_in_hse06": [{"charge": "0", "unpaired_electrons": 0, "carriers": "on or beside the defect", "lowest_of_the_charges_tried_at_fermi_levels": "below 1.57 eV", "formation_energy_in_r2scan_ev": 4.58, "bonds_of_the_added_Ba": "O at 2.62, O at 2.65, O at 2.71, O at 2.79, O at 2.83, O at 2.86, O at 2.89, O at 3.09 Å", "new_bonds_between_anions": ["O66–O67 at 1.44 Å"], "other_minima": [{"uncorrected_energy_over_this_in_hse06_ev": 0.07, "unpaired_electrons": 0}, {"uncorrected_energy_over_this_in_hse06_ev": 1.31, "unpaired_electrons": 2, "carriers": "some trapped elsewhere in the film"}], "unpaired_electrons_tried_in_either_method": [0, 2], "starts": {"HSE06": 4, "r²SCAN": 34}, "largest_force_ev_per_angstrom": 0.018, "relaxed_positions_of_atoms_that_moved_over_0.15_angstrom": {"Hf1": [1.91, 1.32, 8.1], "Hf5": [9.13, 5.77, 10.11], "Hf6": [2.83, 10.32, 9.62], "Hf7": [6.44, 4.4, 2.33], "Hf8": [10.73, 9.66, 1.68], "Hf12": [9.17, 9.0, 8.5], "Hf13": [6.81, 5.51, 7.95], "Hf14": [0.73, 7.47, 10.59], "Hf15": [6.16, 7.54, 0.67], "Hf17": [6.1, 8.5, 9.15], "O20": [0.77, 9.47, 5.38], "O22": [5.54, 7.1, 10.47], "O23": [9.52, 8.13, 2.25], "O24": [11.03, 6.26, -0.4], "O26": [4.57, 7.98, 1.57], "O27": [2.61, 1.88, 2.08], "O29": [4.91, 5.04, 3.22], "O30": [7.9, 3.94, 3.73], "O31": [7.09, 4.98, 6.12], "O32": [3.26, 2.58, 7.43], "O33": [0.66, 1.13, 6.61], "O35": [2.55, 5.65, 4.27], "O36": [10.01, -0.43, 8.98], "O37": [7.67, 9.52, 10.11], "O38": [8.59, 1.22, 4.25], "O39": [7.18, 4.66, 9.91], "O41": [3.59, 0.98, 9.48], "O42": [7.27, 6.49, 2.24], "O44": [0.54, 1.72, 9.47], "O45": [6.71, 2.43, 5.52], "O47": [5.07, 4.47, 8.11], "O48": [11.37, 4.02, 7.42], "O49": [0.75, 6.76, 7.0], "O50": [2.08, 0.72, -0.21], "O51": [7.84, 7.04, 8.87], "O52": [5.49, 2.69, 10.3], "O53": [11.32, 1.26, 3.55], "O54": [2.17, -0.65, 8.23], "O55": [7.58, 0.57, 0.94], "O56": [3.2, 8.18, 6.73], "O57": [9.53, 10.35, 0.35], "O59": [8.4, 6.92, 0.12], "O61": [2.76, 0.7, 4.53], "O62": [4.77, 6.74, 5.14], "O63": [4.23, 4.18, 5.58], "O64": [10.09, 7.62, 9.73], "O65": [4.57, 9.61, 9.0], "O66": [2.79, 7.48, 11.2], "O67": [3.17, 8.87, 11.19], "O68": [0.85, 8.77, 0.74], "O69": [9.19, 3.4, 5.94], "O71": [1.2, 5.83, 9.43], "O72": [5.56, 7.2, 7.57], "O73": [6.19, 0.4, 3.77], "O74": [1.39, 8.8, 9.22], "O76": [1.47, 5.84, 1.89], "O78": [4.94, 0.82, -0.08], "O79": [2.69, 5.06, 7.56], "O82": [3.44, 3.02, -0.17], "O83": [6.99, 9.34, 0.76], "O86": [-1.01, 8.72, 7.03], "O87": [5.85, 5.2, 0.38], "O88": [2.38, 8.07, 3.12], "Si91": [2.2, 2.15, 0.52], "Si94": [7.67, 3.71, 5.34], "Si95": [4.69, 7.84, 6.29], "Si96": [8.13, -0.87, 0.47], "Si98": [3.86, 4.0, 7.13], "Si99": [6.47, 3.75, 11.01], "Si100": [4.1, 5.41, 4.55], "Si104": [4.52, 2.08, -0.97], "Si106": [1.14, 5.47, 7.83], "Si107": [9.8, 3.58, 7.46], "Ba108": [3.58, 5.12, 10.28]}}, {"charge": "−1", "unpaired_electrons": 1, "carriers": "on or beside the defect", "formation_energy_in_r2scan_ev": 5.61, "correction_included_in_hse06_ev": 0.11, "bonds_of_the_added_Ba": "O at 2.55, O at 2.58, O at 2.73, O at 2.78, O at 2.90, O at 2.92, O at 2.93, O at 2.98 Å", "atoms_with_most_spin": [{"atom": "O66", "spin": 0.8, "from_the_added_atom_angstrom": 2.6, "bonds": "Hf at 2.16, Hf at 2.25, Ba at 2.55 Å"}, {"atom": "O67", "spin": 0.18, "from_the_added_atom_angstrom": 4.0, "bonds": "Hf at 2.03, Hf at 2.06, Hf at 2.18 Å"}], "other_minima": [{"uncorrected_energy_over_this_in_hse06_ev": 0.24, "unpaired_electrons": 1}], "unpaired_electrons_tried_in_either_method": [1], "starts": {"HSE06": 5, "r²SCAN": 15}, "largest_force_ev_per_angstrom": 0.034, "relaxed_positions_of_atoms_that_moved_over_0.15_angstrom": {"Hf1": [1.96, 1.27, 8.05], "Hf2": [2.85, 8.98, 1.38], "Hf3": [9.94, 8.43, 4.81], "Hf5": [9.21, 5.79, 10.11], "Hf6": [2.72, 10.22, 9.62], "Hf8": [10.69, 9.65, 1.67], "Hf12": [9.22, 8.95, 8.52], "Hf13": [6.83, 5.51, 7.98], "Hf14": [0.92, 7.51, 10.62], "Hf15": [6.16, 7.49, 0.63], "Hf17": [6.11, 8.49, 9.16], "O20": [0.75, 9.46, 5.32], "O22": [5.53, 7.06, 10.44], "O23": [9.45, 8.14, 2.33], "O24": [11.16, 6.16, -0.54], "O26": [4.66, 8.2, 1.5], "O27": [2.55, 1.86, 2.04], "O29": [4.89, 5.1, 3.17], "O30": [7.88, 3.93, 3.74], "O31": [7.12, 4.98, 6.13], "O32": [3.34, 2.53, 7.41], "O33": [0.69, 1.14, 6.58], "O34": [7.57, 3.32, 0.23], "O35": [2.56, 5.66, 4.32], "O36": [10.02, -0.46, 8.97], "O37": [7.68, 9.54, 10.09], "O38": [8.58, 1.22, 4.25], "O39": [7.18, 4.64, 9.9], "O40": [9.55, 3.83, 11.06], "O41": [3.6, 0.9, 9.49], "O42": [7.27, 6.45, 2.22], "O44": [0.58, 1.67, 9.42], "O45": [6.72, 2.43, 5.56], "O47": [5.1, 4.46, 8.04], "O48": [11.39, 4.03, 7.44], "O49": [0.76, 6.72, 6.83], "O50": [2.03, 0.7, -0.25], "O51": [7.88, 7.05, 8.88], "O52": [5.47, 2.67, 10.27], "O53": [11.31, 1.27, 3.53], "O54": [2.22, -0.69, 8.13], "O55": [7.55, 0.49, 0.99], "O56": [3.21, 8.13, 6.74], "O57": [9.55, 10.38, 0.3], "O59": [8.48, 6.88, 0.12], "O63": [4.29, 4.13, 5.51], "O64": [10.16, 7.59, 9.77], "O65": [4.52, 9.54, 9.13], "O66": [2.51, 6.67, 11.8], "O67": [2.63, 8.78, 11.09], "O68": [0.66, 8.64, 0.82], "O69": [9.19, 3.39, 5.96], "O71": [1.34, 5.96, 9.28], "O72": [5.59, 7.19, 7.58], "O74": [1.2, 8.83, 9.07], "O75": [10.31, 10.08, 3.6], "O76": [1.45, 5.7, 1.99], "O78": [5.0, 0.84, -0.05], "O79": [2.7, 5.0, 7.41], "O82": [3.43, 2.98, -0.2], "O83": [7.11, 9.23, 0.71], "O84": [8.09, 9.01, 5.05], "O86": [-1.04, 8.69, 6.99], "O87": [5.85, 5.16, 0.37], "O88": [2.43, 7.99, 3.04], "Si91": [2.17, 2.13, 0.47], "Si94": [7.68, 3.71, 5.36], "Si95": [4.7, 7.82, 6.31], "Si97": [8.76, 6.85, 1.72], "Si98": [3.9, 3.96, 7.06], "Si100": [4.13, 5.41, 4.54], "Si102": [10.23, 1.11, 9.28], "Si104": [4.52, 2.03, -0.98], "Si106": [1.18, 5.49, 7.73], "Si107": [9.82, 3.58, 7.47], "Ba108": [3.52, 4.93, 10.22]}}, {"charge": "−2", "unpaired_electrons": 0, "lowest_of_the_charges_tried_at_fermi_levels": "above 1.57 eV", "formation_energy_in_r2scan_ev": 6.0, "correction_included_in_hse06_ev": 0.38, "bonds_of_the_added_Ba": "O at 2.37, O at 2.58, O at 2.63, O at 2.64, O at 2.82, O at 3.05, O at 3.19 Å", "other_minima": [{"uncorrected_energy_over_this_in_hse06_ev": 0.17, "unpaired_electrons": 0}, {"uncorrected_energy_over_this_in_hse06_ev": 0.81, "unpaired_electrons": 0}], "unpaired_electrons_tried_in_either_method": [0], "starts": {"HSE06": 3, "r²SCAN": 11}, "largest_force_ev_per_angstrom": 0.038, "relaxed_positions_of_atoms_that_moved_over_0.15_angstrom": {"Hf1": [1.97, 1.24, 8.2], "Hf4": [0.46, 5.13, 0.71], "Hf5": [9.24, 5.84, 9.92], "Hf7": [6.48, 4.49, 2.34], "Hf8": [10.71, 9.64, 1.69], "Hf12": [9.23, 9.03, 8.54], "Hf13": [6.77, 5.49, 7.98], "Hf14": [0.74, 7.47, 10.75], "Hf15": [6.35, 7.55, 0.67], "Hf17": [6.16, 8.53, 9.15], "O18": [9.95, 5.54, 2.08], "O20": [0.79, 9.45, 5.38], "O22": [5.68, 7.13, 10.46], "O23": [9.51, 8.1, 2.02], "O24": [10.52, 6.65, 0.03], "O26": [4.5, 7.78, 1.27], "O27": [2.69, 1.85, 2.04], "O29": [4.95, 4.95, 3.41], "O30": [7.88, 3.98, 3.74], "O31": [6.94, 4.88, 6.14], "O32": [3.2, 2.66, 7.61], "O33": [0.8, 1.03, 6.66], "O34": [7.76, 3.49, 0.24], "O35": [2.62, 5.89, 4.5], "O36": [10.09, -0.41, 9.02], "O37": [7.69, 9.54, 10.13], "O41": [3.66, 0.8, 9.49], "O42": [7.53, 6.35, 1.98], "O44": [0.57, 1.77, 9.47], "O46": [9.81, 2.77, 1.55], "O47": [4.92, 4.65, 8.28], "O48": [11.22, 3.94, 7.22], "O49": [0.8, 6.67, 6.87], "O50": [2.04, 0.67, -0.21], "O51": [7.93, 7.04, 8.74], "O52": [5.59, 2.55, 10.33], "O54": [2.12, -0.77, 8.35], "O55": [7.57, 0.61, 0.89], "O56": [3.27, 8.16, 6.68], "O57": [9.55, 10.44, 0.37], "O59": [8.24, 6.93, -0.18], "O60": [8.87, 4.72, 8.09], "O61": [2.82, 0.67, 4.51], "O62": [4.96, 6.82, 5.12], "O63": [4.02, 4.41, 5.88], "O64": [10.08, 7.85, 9.9], "O65": [4.53, 9.5, 9.17], "O66": [1.55, 5.7, 11.3], "O67": [2.67, 8.53, 11.14], "O68": [0.88, 8.69, 0.93], "O71": [0.04, 5.88, 9.27], "O72": [5.62, 7.26, 7.57], "O74": [1.36, 8.54, 9.13], "O78": [4.93, 0.76, -0.02], "O79": [2.38, 5.04, 8.1], "O81": [10.76, 4.24, 4.1], "O82": [3.44, 2.95, -0.25], "O83": [6.99, 9.41, 0.8], "O85": [5.86, 2.66, 2.03], "O86": [-0.98, 8.68, 7.07], "O88": [2.47, 8.11, 3.11], "O89": [1.05, 3.23, 0.52], "Si91": [2.21, 2.12, 0.49], "Si95": [4.78, 7.89, 6.29], "Si96": [8.15, -0.83, 0.49], "Si97": [9.13, 6.75, 1.23], "Si100": [4.15, 5.49, 4.7], "Si104": [4.54, 1.99, -0.99], "Si106": [0.79, 5.45, 7.87], "Ba108": [3.76, 5.32, 10.54]}}]}